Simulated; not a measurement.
{"material": "amorphous Si₆₉Ge₃₁ oxide", "family": "silicate glasses and oxynitrides", "design": {"base": "Si", "second": "Ge", "second_percent": 31, "third": null, "third_percent": 0, "fourth": null, "fourth_percent": 0, "nitrogen": 0}, "nominal_atomic_percent": {"Ge": 10.33, "O": 66.67, "Si": 23.0}, "method": "One cell of this glass, which learned potentials quenched from the melt and DFT then relaxed. One cell's values scatter about the glass's. Springs kept the hot anions from pairing. So fast a quench leaves more disorder than a real glass has, and the composition may really crystallise or unmix. VASP then calculated the cells in r²SCAN+rVV10 at one k-point, without spin. A cell counts as relaxed if no force is over 0.15 eV/Å. A learned potential proposes how the ions follow a strain or a field, and directions in which it slides are pinned. That can leave one cell's modulus a fifth too high. The moduli are Voigt's averages, an upper bound. Neighbours are counted within 1.32 times the cation's usual distance to its three nearest anions, and their means are over the cations. The mean bond length averages each kind of bond's median. The formation energy is from the elements' crystals and molecules, whose runs had their own cutoff and k-meshes, with no correction. The electrons' responses are plain r²SCAN's. The spectrum is of independent electrons on a finer mesh, with the empty bands raised by HSE06's shift. Tauc's line is fitted where α is 30,000 to 100,000 per cm, and no gap is given where it ends well below the cells' lowest transitions. The index is at 633 nm, from ε∞ in a finite field, with that spectrum's dispersion.", "check_against_measurements": {"summary": "Against measurements on dense films and bulk glasses of oxides and oxynitrides, this method's mean error, and its root-mean-square error in a change, were: density 1% low and 5% (45 cases); Young's modulus 18% low and 21% (29 cases); index 1% high and 3% (34 cases); dielectric constant κ 3% low and 37% (76 cases); Tauc gap 13% low and 23% (31 cases, and 1 with no value). Over amorphous materials of all sorts, they were 1% high and 2% for 50 bond lengths, and 1% high and 13% for 53 coordination numbers. No formation energy or thermal conductivity was compared.", "properties": {"density": {"bar": "met", "least_change_taken_as_resolved": "12%"}, "Young's modulus": {"bar": "missed, with an error in a change of 21% (23% among films), against a bar of 11% and 64% for predicting no change", "least_change_taken_as_resolved": "26%"}, "refractive index": {"bar": "missed, with an error in a change of 4.1% among films, against a bar of 3.5% and 19% for predicting no change", "least_change_taken_as_resolved": "7%"}, "dielectric constant κ": {"bar": "missed, with an error in a change of 37% (45% among films), against a bar of 15% and 90% for predicting no change", "least_change_taken_as_resolved": "45%"}, "Tauc gap": {"bar": "missed, with an error in a change of 23%, against a bar of 9% and 39% for predicting no change", "least_change_taken_as_resolved": "26%"}, "mean bond length": {"bar": "missed, with an error in a change of 2.7% among films, against a bar of 2% and 22% for predicting no change", "least_change_taken_as_resolved": "4%"}, "mean coordination number": {"bar": "missed, with an error in a change of 13% (15% among films), against a bar of 10% and 69% for predicting no change", "least_change_taken_as_resolved": "17%"}}}, "atoms_in_the_cell": {"Ge": 11, "O": 68, "Si": 23}, "density_g_per_cm3": 2.837, "youngs_modulus_gpa": 63.567, "mean_coordination": 4.0, "mean_bond_length_angstrom": 1.661, "formation_energy_ev_per_atom": -2.581, "bulk_modulus_gpa": 32.596, "shear_modulus_gpa": 27.05, "failures": [], "structure_from_the_learned_potential": {"cubic_cell_side_angstrom": 11.482, "positions_angstrom": {"Ge": [[3.8, 0.69, 6.275], [3.574, 1.611, 1.355], [5.673, 1.192, 8.752], [6.688, 8.907, 7.318], [4.768, 2.719, 3.973], [1.33, 11.16, 0.354], [1.378, 2.743, 6.435], [0.958, 7.206, 10.275], [6.041, 11.379, 0.363], [2.126, 5.092, 8.387], [9.945, 1.52, 7.47]], "O": [[10.245, 7.273, 1.986], [9.806, 1.184, 9.197], [4.776, 6.542, 5.994], [9.192, 5.516, 6.342], [6.827, 10.268, 6.136], [7.943, 3.975, 4.704], [1.467, 7.668, 2.784], [2.927, 10.852, 5.498], [4.588, 0.193, 7.779], [10.547, 3.87, 4.827], [8.792, 2.064, 3.171], [5.582, 6.023, 3.592], [1.497, 8.422, 9.174], [5.149, 2.818, 9.091], [7.604, 9.993, 8.412], [1.343, 4.412, 6.984], [10.858, 7.542, 10.864], [7.857, 7.209, 3.035], [3.55, 2.709, 2.702], [2.954, 6.127, 4.202], [4.955, 0.584, 1.531], [7.09, 1.108, 7.729], [2.747, 3.768, 9.299], [10.092, 0.245, 1.94], [11.324, 2.585, 2.628], [10.262, 7.793, 6.868], [0.816, 9.632, 1.081], [4.854, 1.317, 5.016], [4.461, 4.107, 4.979], [4.589, 4.712, 10.933], [8.225, 4.284, 1.982], [0.059, 0.686, 11.177], [6.262, 5.917, 1.12], [11.24, 10.425, 9.268], [2.196, 10.695, 10.365], [3.324, 6.343, 8.143], [5.646, 8.232, 2.118], [8.285, 4.405, 10.685], [2.862, 8.343, 6.426], [1.876, 10.478, 7.728], [2.149, 0.63, 1.527], [0.862, 5.728, 9.395], [10.339, 5.12, 0.578], [6.494, 6.181, 9.933], [8.527, 6.889, 11.396], [8.866, 9.433, 2.022], [9.197, 0.111, 6.717], [4.575, 7.372, 11.297], [5.101, 8.385, 7.809], [0.147, 1.664, 7.051], [0.827, 5.006, 3.206], [9.583, 2.537, 0.669], [2.866, 2.015, 6.908], [0.585, 9.385, 5.668], [7.525, 0.023, 1.238], [6.244, 2.872, 3.064], [9.915, 8.431, 4.314], [3.308, 9.079, 1.401], [8.913, 6.338, 8.81], [9.167, 2.984, 6.933], [9.377, 10.709, 11.096], [1.866, 7.212, 0.276], [1.414, 2.836, 4.697], [0.467, 6.851, 5.026], [3.606, 2.3, 11.243], [7.603, 7.515, 6.851], [6.195, 0.666, 10.312], [5.499, 9.776, 11.472]], "Si": [[11.04, 8.127, 5.462], [9.084, 4.073, 0.591], [6.388, 6.836, 2.464], [3.995, 7.406, 7.107], [7.708, 11.167, 7.223], [8.977, 10.801, 1.191], [4.059, 3.404, 10.153], [8.077, 5.946, 10.139], [7.775, 3.321, 3.23], [9.213, 4.054, 5.711], [9.2, 8.117, 2.892], [1.84, 8.39, 1.398], [4.75, 8.63, 0.83], [5.466, 6.032, 11.19], [4.434, 5.698, 4.665], [0.291, 3.599, 3.805], [1.422, 6.402, 3.794], [9.007, 6.813, 7.253], [9.99, 1.843, 2.097], [10.436, 0.036, 10.164], [1.325, 10.027, 9.158], [10.038, 6.722, 0.493], [2.044, 9.735, 6.301]]}}, "structure_relaxed_by_dft": {"cubic_cell_side_angstrom": 11.403, "positions_angstrom": {"Ge": [[3.821, 0.646, 6.222], [3.532, 1.596, 1.372], [5.649, 1.209, 8.689], [6.624, 8.875, 7.296], [4.759, 2.694, 3.957], [1.297, 11.095, 0.368], [1.398, 2.702, 6.376], [0.935, 7.179, 10.205], [6.015, 11.329, 0.366], [2.072, 5.045, 8.334], [9.876, 1.522, 7.405]], "O": [[10.186, 7.176, 1.989], [9.701, 1.178, 9.124], [4.776, 6.491, 6.009], [9.166, 5.531, 6.265], [6.756, 10.202, 6.073], [7.889, 3.969, 4.666], [1.487, 7.641, 2.814], [2.955, 10.741, 5.416], [4.593, 0.149, 7.74], [10.495, 3.834, 4.773], [8.751, 2.04, 3.153], [5.522, 5.97, 3.575], [1.536, 8.384, 9.126], [5.071, 2.824, 8.999], [7.547, 9.981, 8.361], [1.345, 4.386, 6.892], [10.755, 7.543, 10.784], [7.793, 7.125, 3.023], [3.521, 2.721, 2.7], [2.933, 6.059, 4.245], [4.919, 0.574, 1.551], [7.048, 1.158, 7.633], [2.627, 3.694, 9.254], [10.058, 0.207, 1.935], [11.274, 2.567, 2.564], [10.207, 7.79, 6.871], [0.765, 9.558, 1.068], [4.883, 1.271, 4.966], [4.467, 4.053, 5.01], [4.475, 4.679, 10.852], [8.209, 4.267, 1.957], [0.046, 0.712, 11.094], [6.178, 5.853, 1.102], [11.185, 10.372, 9.183], [2.206, 10.666, 10.312], [3.31, 6.274, 8.152], [5.599, 8.182, 2.088], [8.199, 4.344, 10.589], [2.828, 8.248, 6.405], [1.91, 10.432, 7.659], [2.104, 0.622, 1.572], [0.791, 5.714, 9.301], [10.29, 5.069, 0.502], [6.411, 6.124, 9.842], [8.439, 6.826, 11.329], [8.8, 9.328, 1.998], [9.139, 0.122, 6.619], [4.507, 7.338, 11.195], [5.05, 8.345, 7.821], [0.167, 1.632, 7.007], [0.841, 4.977, 3.159], [9.506, 2.478, 0.636], [2.891, 1.981, 6.852], [0.589, 9.34, 5.608], [7.493, 0.036, 1.256], [6.207, 2.869, 3.006], [9.828, 8.365, 4.307], [3.265, 9.055, 1.366], [8.858, 6.283, 8.757], [9.12, 3.006, 6.894], [9.313, 10.608, 11.01], [1.812, 7.13, 0.31], [1.437, 2.784, 4.636], [0.448, 6.787, 5.023], [3.567, 2.228, 11.156], [7.544, 7.487, 6.827], [6.208, 0.735, 10.259], [5.468, 9.734, 11.359]], "Si": [[10.963, 8.082, 5.447], [9.033, 4.021, 0.551], [6.323, 6.776, 2.442], [3.969, 7.343, 7.114], [7.646, 11.123, 7.136], [8.927, 10.701, 1.186], [3.97, 3.359, 10.076], [7.991, 5.89, 10.061], [7.74, 3.304, 3.196], [9.169, 4.059, 5.659], [9.136, 8.028, 2.884], [1.809, 8.34, 1.406], [4.707, 8.596, 0.801], [5.376, 5.982, 11.096], [4.42, 5.641, 4.689], [0.318, 3.564, 3.754], [1.42, 6.357, 3.798], [8.955, 6.794, 7.217], [9.938, 1.807, 2.07], [10.354, 0.04, 10.081], [1.356, 9.992, 9.093], [9.964, 6.67, 0.477], [2.051, 9.661, 6.242]]}}, "run_times": ["melt and quench on the learned potential PET-MAD-S 1.6, 2 runs (99 atoms): 3,506 to 3,688 s each on 4 vCPUs (Intel Xeon).", "r²SCAN+rVV10 relaxation in VASP, 6 runs (99 to 102 atoms): 552 to 1,271 s each on 16 vCPUs (AMD EPYC, Intel Xeon).", "r²SCAN response to a field in VASP, 4 runs (99 to 102 atoms): 1,110 to 2,840 s each on 16 vCPUs (AMD EPYC, Intel Xeon).", "r²SCAN response to a field in VASP (again, by damped steps, as the Born charges had missed their sum rule), 3 runs (99 atoms): 1,234 to 3,696 s each on 16 vCPUs (AMD EPYC).", "r²SCAN+rVV10 force constants in VASP, 4 runs (99 to 102 atoms): 1,093 to 1,314 s each on 16 vCPUs (AMD EPYC, Intel Xeon).", "r²SCAN+rVV10 elastic constants in VASP, 5 runs (99 to 102 atoms): 1,538 to 2,593 s each on 16 vCPUs (AMD EPYC, Intel Xeon).", "HSE06 levels in VASP, 4 runs (99 to 102 atoms): 191 to 420 s each on 16 vCPUs (AMD EPYC, Intel Xeon).", "r²SCAN optical spectrum in VASP, 4 runs (99 to 102 atoms): 524 to 1,480 s each on 16 vCPUs (AMD EPYC, Intel Xeon).", "melt and quench on the learned potential PET-MAD-S 1.6 (with VASP's single points, to correct its pressure), 4 runs (99 to 102 atoms): 5,595 to 6,265 s each on 4 vCPUs (AMD EPYC).", "r²SCAN+rVV10 elastic constants in VASP, with no result: 1,798 s on 16 vCPUs (AMD EPYC)."]}